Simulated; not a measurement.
{"formula": "NaCdAsO4", "space_group": "Pnma", "property": "effective masses", "method": {"name": "r²SCAN without spin–orbit coupling or phonons, as the bare bands' conductivity masses, averaged over each edge's carriers at 300 K", "program": "The DFT code and BoltzTraP2 26.3.1", "known_error": "We have no test on bands as narrow as its holes', whose masses depend strongly on the functional, and whose real carriers often hop as small polarons, while in our tests the electrons' masses of 12 semiconductors were 8% off HSE06's."}, "notes": ["A carrier's mass is the harmonic mean over directions.", "The distance to the next band is the least at one k-point, among the states within 0.1 eV of the edge.", "The remaining notes are on the crystal's structure and ground state.", "The gap in r²SCAN is typically 20 to 30% too narrow, by our tests."], "values": {"electron_mass_mₑ": 0.37, "electron_masses_by_direction_mₑ": {"along a": 0.36, "along b": 0.37, "along c": 0.39}, "electron_density_of_states_mass_mₑ": 0.36, "effective_density_of_conduction_states_at_300_K_per_cm3": 5.5e+18, "conduction_bottom_at": "Γ", "distance_to_the_next_conduction_band_eV": 1.49, "hole_mass_mₑ": 3.5, "hole_masses_by_direction_mₑ": {"along b": 1.9, "along c": 4.7, "along a": 8.6}, "hole_density_of_states_mass_mₑ": 4.2, "effective_density_of_valence_states_at_300_K_per_cm3": 2.2e+20, "valence_top_at": "Γ", "distance_to_the_next_valence_band_eV": 0.0}, "structure": {"cell": {"a": 11.174, "b": 6.562, "c": 5.226}, "sites": [["Na", "4a", 0, 0, 0], ["Cd", "4c", 0.2182, 0.25, 0.4889], ["As", "4c", 0.3996, 0.25, 0.9348], ["O", "4c", 0.0402, 0.25, 0.6858], ["O", "4c", 0.3964, 0.25, 0.2559], ["O", "8d", 0.1714, 0.5486, 0.2934]], "relaxed_in": "r²SCAN", "starting_structure": "a measured one from the Crystallography Open Database"}, "ground_state": {"method": "r²SCAN", "program": "dft", "energy_above_hull_meV_per_atom": 0, "magnetic_order": "none"}, "run_times": {"this_property": ["r²SCAN single point with band energies, 6 runs (28 atoms, 24 k-points): from 10 s (bands at 36 k-points) to 38 s (bands at 320 k-points) on 16 vCPUs (AMD EPYC), summing to 2.6 min.", "BoltzTraP2, band interpolation and Boltzmann transport (28 atoms, 7 bands, 430 irreducible k-points): 14 s on 4 vCPUs (AMD EPYC).", "Together these used 43 vCPU-minutes."]}}